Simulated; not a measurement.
{"formula": "BaPt4Sn2", "space_group": "I4/mcm", "property": "optical response and colour of a metal", "method": {"name": "r²SCAN", "program": "dft", "known_error": "In our tests on 21 metals, its reflectance near 633 nm missed the measured one by 4 percentage points in the median, but by 19 to 28 in copper, TiN and AuAl₂, and in an earlier test by 38 in VN."}, "notes": ["The spectrum is that of independent particles, without local fields or spin–orbit coupling. The free electrons' damping isn't calculated, but taken as 0.1 eV. The transitions between bands are smeared by 0.1 eV, and their lifetimes, which would smooth peaks and dips, are left out.", "A reflectance is a flat surface's at normal incidence, and the colour is that of its mirror reflection in daylight. They and ε are means over polarisations. The film is free-standing and has that mean ε, and the sunlight is AM1.5G. The sphere is far smaller than the wavelength, and a value for a range is a mean over photon energy.", "The lowest plasmon is taken as the first energy at which ε₁ rises through zero with an ε₂ under 2, or under 5 if that zero is sharp. The strongest peak of energy loss can lie far higher. Over 8 eV ε₁ often grazes zero, so the plasmon can be many eV wide, and another zero could have counted. Its energy hasn't been tested against measurement."], "structure": {"cell": {"a": 8.403, "c": 8.382}, "sites": [["Ba", "4a", 0, 0, 0.25], ["Pt", "16l", 0.1479, 0.6479, 0.1629], ["Sn", "8h", 0.3518, 0.8518, 0]], "relaxed_in": "r²SCAN", "starting_structure": "a calculated one from the Alexandria database"}, "values": {"unscreened_plasma_energy_of_free_electrons_eV": 4.18, "least_unscreened_plasma_energy_over_polarisations_eV": 3.56, "polarisation_of_plasmon_and_onset": "along c", "lowest_plasmon_eV": 11.25, "interband_onset_eV": null, "reflectance_percent": {"450 nm": 42, "550 nm": 45, "633 nm": 45, "650 nm": 46}, "permittivity_at_633_nm": {"ε1": 2.2, "ε2": 13}, "interband_ε2": {"0.5 eV": 35, "0.75 eV": 32, "1 eV": 30, "1.25 eV": 17, "1.5 eV": 13, "2 eV": 13, "3 eV": 10, "5 eV": 7.6}, "colour_CIELAB": {"L*": 73, "a*": 2, "b*": 4, "C*": 4}, "sunlight_absorbed_by_an_opaque_piece_percent": 46, "daylight_through_a_10_nm_film_percent": 35, "width_of_hyperbolic_range_eV": 0.0, "absorption_of_a_small_sphere_in_water_um2_per_um3": {"400 to 700 nm": 19, "700 to 1350 nm": 7.7}, "mean_interband_ε2_from_800_to_2500_nm": 25}, "ground_state": {"method": "r²SCAN", "program": "dft", "energy_above_hull_meV_per_atom": 90, "magnetic_order": "none"}, "notes_on_the_results": {"notes": ["The free electrons' plasma energy is 4.18 eV (3.6 across c and 5.2 along c). The plasmon is given for light polarised along c, where the crystal conducts best. That polarisation's ε₁ first rises through zero at 2.09 eV, but with an ε₂ of 9.2 that is too damped to count as a plasmon. The lowest zero that is sharp, or has little loss, is the plasmon at 11.25 eV.", "For light polarised along c, the ε₂ of the transitions between bands is already over 1 at 0.3 eV, the lowest energy that is looked at, so no onset is given. A clear window, in which it stays under 1 just above the plasmon, is looked for only where the plasmon lies under 5 eV.", "At 633 nm, by axis, ε is 4.3 + 15i across c and −2.1 + 8.9i along c.", "The absorption of a small sphere of it in water has no strong, clear peak between 0.5 and 5 eV, but rises to 52 μm² per μm³ by 5 eV. The sphere's plasmon needs ε₁ near −3.5 and a small ε₂.", "From 3.30 eV to 4.45 eV, ε₁ is negative for one polarisation and positive for another, and that is the widest of several such stretches. But to count as hyperbolic it has to be larger in size than ε₂ in both, and no such range is 0.05 eV wide. Within that stretch it comes nearest at 4.10 eV, where ε is 2.0 + 8.2i across c and −1.9 + 7.9i along c."]}, "run_times": {"this_property": ["r²SCAN single point with independent-particle optics (14 atoms, 6×6×6 k-mesh, 247 bands, k·p interpolation between the k-points): 4.3 min on 4 vCPUs (Intel Xeon)."]}}